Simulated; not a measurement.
{"formula": "BaAg2Hg2O4", "space_group": "P4/nbm", "property": "Bader charges", "method": {"name": "r²SCAN, with Bader's analysis of the density", "program": "our DFT code", "known_error": "In our tests on over 100 crystals, our DFT code's and VASP's mean charges of an element differed by 0.01 e in the median, and by about 0.3 e at most, in perchlorates, where our DFT code's match a calculation with all the electrons."}, "notes": ["A Bader charge is not an oxidation state: in a salt it's usually smaller, and in an alloy it also counts how the atoms share the space.", "Our own script averages the atoms' charges, and gives any maximum of the density on a bond between two like atoms of a non-metal or metalloid to those atoms.", "The values leave out spin–orbit coupling.", "The remaining notes are on the crystal's structure and ground state.", "r²SCAN puts Cu's and Ag's filled d levels too high, so such a compound's gap is typically 0.8 to 1.5 eV too narrow, and can close."], "values": {"mean_charges_e": {"Ag": 0.48, "Ba": 1.64, "Hg": 0.81, "O": -1.06}, "mean_basin_volumes_Å3": {"Ag": 22.3, "Ba": 24.5, "Hg": 20.1, "O": 13.9}}, "structure": {"origin_choice": 2, "cell": {"a": 6.821, "c": 7.091}, "sites": [["Ag", "4e", 0, 0, 0], ["Ba", "2b", 0.25, 0.25, 0.5], ["Hg", "4h", 0.75, 0.25, 0.2795], ["O", "8m", 0.0419, 0.9581, 0.2887]], "relaxed_in": "r²SCAN", "starting_structure": "a measured one from the Crystallography Open Database"}, "ground_state": {"method": "r²SCAN", "program": "our DFT code", "energy_above_hull_meV_per_atom": 0, "magnetic_order": "none"}, "run_times": {"this_property": ["Our DFT code, r²SCAN single point with Bader charges (18 atoms, 128 k-points): 30 s on 4 vCPUs (AMD EPYC)."]}}